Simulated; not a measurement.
{"material": "amorphous SiO₂/largely crystalline HfO₂ with an oxide layer of 75% Li and 25% Ga", "family": "dipole layers between amorphous silica and largely crystalline hafnia", "design": {"dopant": "Li", "codopant": "Ga", "share": 25}, "added_cations_1e14_per_cm2": {"Ga": 1.81, "Li": 5.44}, "method": "Learned potentials made this structure. NEP89 quenched the two films, and PET-MAD relaxed them, and then, with every mass set to 25 u, melted the middle of the stack at 5000 K, held it at 3200 K for 4.5 ps, cooled it to 1400 K in 9 ps and then to 100 K, and relaxed it. r²SCAN at 500 eV (PAW, Γ point, dipole correction) then relaxed it for up to 12 steps, towards 0.12 eV/Å. Atoms tagged 0 stayed where the potentials put them, and those tagged 2 moved as one body. The undoped stacks' and crystalline oxides' values were calculated beforehand in the DFT code, with the same PAW files. A threshold shift is the vacuum step of a blank, which is the same stack with a layer of HfO₂, less this stack's.", "check_against_measurements": "This method missed its check: for six elements, differences between mean shifts were 0.32 V off, where 0.25 was allowed and predicting no change gives 0.44. That supports a large change's direction, and not its size. The other quantities are unchecked. No measured shift was compared for Ga. No measured shift was compared for Li.", "limits": "There is no silicon channel, gate metal or fixed charge, and the layer was put at the interface by hand. The potentials have no explicit long-range electrostatics. PET-MAD's energies favour large dipoles more than r²SCAN's do, so it probably exaggerates differences between layers. The slab's free faces can set its gap. The melt's height is fixed by an assumed volume for each oxide, which the added thickness mostly repeats.", "note": "This is one small glass. Its step scatters from glass to glass by 0.6 to 1.2 V, depending on the layer, so only the mean of many is a prediction. A state's shares are as the DFT code divides it among the atoms, and another division would give other shares.", "zero_of_the_shifts": "The blank only adds HfO₂ to HfO₂, which should shift nothing, yet its vacuum step lies 0.26 ± 0.05 V from that of the stack with no layer, for an unknown cause. So the zero of these shifts is unsure by about that much, and those from the blank were mostly more negative than the measured ones.", "threshold_shift_of_all_cells_V": {"mean": -0.715, "standard_error": 0.075, "cells": 126, "mean_from_the_stack_with_no_layer": -0.449}, "r2SCAN": {"vacuum_step_hafnia_less_silica_eV": -0.405, "slab_gap_eV": 4.093, "highest_filled_state_shares": {"Si": 0.0, "O": 0.94, "Hf": 0.04, "Li": 0.01, "Ga": 0.0}, "lowest_empty_state_shares": {"Si": 0.29, "O": 0.67, "Hf": 0.01, "Li": 0.03, "Ga": 0.01}, "threshold_shift_V": -1.617, "largest_force_left_eV_per_angstrom": 0.053, "dopants": {"Ga": {"effective_coordination_number": 4.12, "oxygen_bond_angstrom": 1.865, "share_of_its_oxygens_on_Si": 0.67, "share_of_its_oxygens_on_Hf": 0.33}, "Li": {"effective_coordination_number": 2.77, "oxygen_bond_angstrom": 1.942, "share_of_its_oxygens_on_Si": 0.65, "share_of_its_oxygens_on_Hf": 0.59}}, "Si_O_Si_bridges": 41, "oxygens_on_one_Si": 14, "O_O_bonds": 0}, "structure_from_the_learned_potentials": {"cell_angstrom": [10.5, 10.5, 28.0], "elements": "Si O Si O Si O Si Si O O O Si O Si O O O Si O O O O Si O Si O O O O Si O O O O O O Si Si Si Si Si O O O O O Si O O O O O O O O O Si O O O Si Si O O O Si O Si O O Si Si O O Hf Hf O O Hf O Hf O O O O Hf Hf O Hf O Hf O O Hf O O O O O Hf O Hf O O O O Hf O O O O Hf O O Hf O O Hf Hf O O Hf O Hf Hf O Hf O O O Hf O O O Hf O O O O O O Hf Hf O Li Li Li O O Li O Ga Li O O Li Ga O", "tags": "01010000111111011111110110011001001011101000011110000010000101001101001012122112212112211222111221112121111122121111221112221212122122122212122211111111111111", "positions_angstrom": [[3.743, 9.258, 7.395], [6.573, 0.612, 11.901], [0.996, 9.025, 6.553], [4.281, 3.61, 13.305], [5.669, 6.847, 7.561], [3.729, 0.395, 7.608], [1.188, 6.043, 6.234], [9.689, 3.949, 6.002], [7.03, 8.486, 12.15], [0.691, 9.975, 13.025], [7.33, 3.042, 13.03], [8.657, 1.021, 9.494], [1.376, 7.388, 10.109], [0.893, 6.198, 11.124], [6.398, 7.084, 8.986], [5.821, 5.92, 12.8], [1.142, 7.427, 14.186], [3.347, 6.185, 15.688], [0.485, 4.95, 10.102], [8.504, 10.088, 10.326], [2.884, 4.658, 15.462], [10.074, 0.871, 15.007], [3.985, 4.706, 6.355], [8.815, 7.114, 16.628], [9.91, 10.167, 13.969], [5.349, 4.508, 5.43], [6.988, 3.467, 7.263], [8.472, 2.117, 10.729], [1.143, 3.132, 14.269], [10.188, 5.199, 8.668], [9.614, 4.097, 7.63], [8.702, 10.438, 12.944], [8.946, 6.193, 8.953], [3.477, 3.138, 6.594], [2.252, 6.114, 12.114], [4.702, 2.614, 8.675], [8.402, 8.538, 15.944], [7.136, 6.843, 12.526], [5.25, 3.74, 9.77], [4.295, 1.884, 7.291], [7.083, 2.203, 11.671], [2.595, 9.152, 6.246], [4.532, 5.652, 7.606], [8.241, 4.316, 5.297], [0.747, 9.041, 8.164], [4.09, 4.727, 10.196], [2.45, 7.314, 13.273], [7.733, 6.252, 11.152], [8.105, 6.625, 13.799], [8.18, 1.117, 6.259], [0.695, 7.567, 5.887], [9.844, 1.242, 8.268], [0.072, 10.287, 6.065], [0.232, 5.026, 5.416], [1.776, 9.991, 10.61], [2.716, 5.594, 5.83], [6.854, 4.629, 6.112], [5.634, 1.477, 6.478], [7.288, 1.22, 8.67], [6.655, 4.582, 9.424], [9.772, 1.103, 6.617], [7.707, 9.916, 11.788], [5.046, 8.304, 7.058], [3.22, 8.6, 8.788], [5.774, 2.807, 10.98], [7.439, 5.984, 9.625], [6.85, 6.189, 6.622], [1.73, 8.824, 9.469], [0.929, 5.877, 7.845], [10.278, 2.436, 5.818], [2.094, 10.107, 12.251], [7.044, 1.832, 7.174], [6.958, 7.945, 18.55], [2.999, 2.986, 20.69], [2.611, 2.82, 18.535], [1.75, 6.478, 22.276], [5.854, 4.733, 22.7], [2.903, 8.711, 12.567], [2.502, 9.809, 18.533], [0.604, 4.729, 22.703], [1.751, 2.981, 22.276], [1.402, 1.147, 18.823], [8.248, 2.98, 20.691], [9.474, 8.733, 14.686], [9.509, 4.801, 19.079], [9.662, 8.229, 21.172], [7.0, 2.981, 22.277], [4.516, 1.32, 15.127], [8.381, 3.17, 18.438], [0.606, 8.229, 22.697], [4.413, 8.233, 21.172], [5.528, 9.982, 20.887], [1.704, 4.621, 18.055], [5.019, 1.176, 17.098], [1.706, 2.264, 16.617], [0.606, 1.231, 22.699], [8.248, 6.484, 20.69], [9.126, 1.173, 18.823], [4.206, 8.085, 18.964], [5.434, 8.437, 17.313], [3.047, 4.734, 22.649], [8.51, 6.552, 18.572], [0.276, 6.477, 20.887], [9.698, 3.029, 16.932], [1.659, 8.06, 18.951], [6.318, 10.298, 17.857], [8.053, 9.792, 18.684], [9.419, 8.295, 19.118], [0.278, 2.981, 20.886], [2.997, 9.98, 20.689], [8.898, 9.822, 16.866], [9.663, 4.729, 21.173], [6.6, 2.559, 17.624], [4.233, 4.838, 19.012], [0.114, 0.978, 17.086], [3.966, 9.813, 17.01], [8.298, 1.234, 22.648], [1.749, 9.979, 22.274], [3.051, 2.484, 14.284], [1.205, 9.859, 16.957], [4.092, 3.005, 17.148], [9.663, 1.232, 21.173], [5.855, 1.231, 22.702], [6.999, 6.482, 22.275], [5.523, 4.423, 17.278], [3.048, 8.231, 22.647], [2.758, 6.469, 18.594], [3.047, 1.233, 22.642], [2.224, 6.889, 16.609], [8.294, 4.732, 22.645], [4.413, 4.732, 21.173], [7.211, 4.998, 18.161], [8.298, 8.232, 22.649], [8.247, 9.983, 20.691], [0.886, 4.13, 16.056], [5.527, 2.982, 20.888], [2.998, 6.482, 20.69], [5.856, 8.234, 22.699], [6.803, 8.57, 15.742], [0.274, 9.98, 20.887], [4.031, 1.19, 18.947], [4.415, 1.231, 21.171], [7.001, 9.981, 22.278], [5.527, 6.483, 20.885], [4.897, 0.457, 13.372], [8.061, 5.54, 15.427], [3.154, 5.894, 9.198], [10.186, 6.555, 12.054], [10.028, 5.216, 15.093], [1.042, 8.208, 16.065], [3.666, 6.913, 14.278], [9.982, 6.59, 13.869], [9.798, 2.604, 14.108], [6.309, 4.523, 15.443], [2.911, 0.886, 12.829], [4.016, 5.089, 12.022], [5.992, 4.236, 13.671], [4.646, 6.393, 16.73]]}, "structure_after_r2SCAN": {"cell_angstrom": [10.5, 10.5, 28.0], "elements": "Si O Si O Si O Si Si O O O Si O Si O O O Si O O O O Si O Si O O O O Si O O O O O O Si Si Si Si Si O O O O O Si O O O O O O O O O Si O O O Si Si O O O Si O Si O O Si Si O O Hf Hf O O Hf O Hf O O O O Hf Hf O Hf O Hf O O Hf O O O O O Hf O Hf O O O O Hf O O O O Hf O O Hf O O Hf Hf O O Hf O Hf Hf O Hf O O O Hf O O O Hf O O O O O O Hf Hf O Li Li Li O O Li O Ga Li O O Li Ga O", "tags": "01010000111111011111110110011001001011101000011110000010000101001101001012122112212112211222111221112121111122121111221112221212122122122212122211111111111111", "positions_angstrom": [[3.743, 9.258, 7.395], [6.646, 0.516, 11.865], [0.996, 9.025, 6.553], [4.399, 3.398, 13.295], [5.669, 6.847, 7.561], [3.729, 0.395, 7.608], [1.188, 6.043, 6.234], [9.689, 3.949, 6.002], [7.068, 8.384, 12.14], [0.8, 9.801, 13.036], [7.438, 2.936, 12.99], [8.667, 0.957, 9.465], [1.444, 7.312, 10.051], [0.908, 6.156, 11.077], [6.398, 7.084, 8.986], [5.854, 5.792, 12.766], [1.204, 7.269, 14.137], [3.389, 5.918, 15.569], [0.461, 4.901, 10.092], [8.496, 9.992, 10.23], [2.935, 4.393, 15.325], [10.081, 0.646, 14.944], [3.985, 4.706, 6.355], [8.878, 6.811, 16.467], [9.965, 9.959, 13.889], [5.349, 4.508, 5.43], [6.988, 3.467, 7.263], [8.55, 2.023, 10.713], [1.23, 2.853, 14.172], [10.188, 5.199, 8.668], [9.614, 4.097, 7.63], [8.824, 10.299, 12.812], [8.946, 6.193, 8.953], [3.477, 3.138, 6.594], [2.255, 5.983, 12.049], [4.702, 2.614, 8.675], [8.443, 8.238, 15.794], [7.158, 6.73, 12.513], [5.294, 3.7, 9.78], [4.295, 1.884, 7.291], [7.162, 2.104, 11.642], [2.595, 9.152, 6.246], [4.532, 5.652, 7.606], [8.241, 4.316, 5.297], [0.747, 9.041, 8.164], [4.144, 4.677, 10.242], [2.498, 7.169, 13.214], [7.758, 6.173, 11.131], [8.154, 6.434, 13.741], [8.18, 1.117, 6.259], [0.695, 7.567, 5.887], [9.844, 1.242, 8.268], [0.072, 10.287, 6.065], [0.232, 5.026, 5.416], [1.788, 9.92, 10.615], [2.716, 5.594, 5.83], [6.854, 4.629, 6.112], [5.634, 1.477, 6.478], [7.288, 1.22, 8.67], [6.663, 4.568, 9.382], [9.772, 1.103, 6.617], [7.756, 9.797, 11.724], [5.046, 8.304, 7.058], [3.22, 8.6, 8.788], [5.877, 2.734, 10.932], [7.44, 5.965, 9.606], [6.85, 6.189, 6.622], [1.731, 8.783, 9.462], [0.929, 5.877, 7.845], [10.278, 2.436, 5.818], [2.182, 9.977, 12.244], [7.044, 1.832, 7.174], [7.034, 7.628, 18.387], [3.074, 2.666, 20.534], [2.736, 2.551, 18.368], [1.825, 6.158, 22.12], [5.928, 4.412, 22.544], [2.975, 8.552, 12.5], [2.588, 9.529, 18.39], [0.679, 4.409, 22.546], [1.826, 2.66, 22.12], [1.503, 0.885, 18.684], [8.324, 2.66, 20.534], [9.489, 8.502, 14.524], [9.592, 4.494, 18.92], [9.737, 7.908, 21.016], [7.076, 2.661, 22.12], [4.675, 1.007, 14.983], [8.456, 2.865, 18.303], [0.681, 7.909, 22.54], [4.488, 7.912, 21.016], [5.603, 9.662, 20.73], [1.778, 4.332, 17.92], [5.139, 0.869, 16.937], [1.822, 1.997, 16.466], [0.681, 0.911, 22.543], [8.322, 6.163, 20.533], [9.209, 0.866, 18.667], [4.281, 7.78, 18.823], [5.496, 8.139, 17.178], [3.122, 4.414, 22.492], [8.574, 6.235, 18.423], [0.351, 6.157, 20.73], [9.788, 2.767, 16.8], [1.742, 7.774, 18.797], [6.392, 9.979, 17.731], [8.133, 9.468, 18.535], [9.491, 7.964, 18.964], [0.353, 2.661, 20.73], [3.072, 9.66, 20.532], [8.962, 9.495, 16.729], [9.738, 4.408, 21.017], [6.682, 2.264, 17.459], [4.279, 4.462, 18.854], [0.21, 0.717, 16.975], [4.037, 9.519, 16.867], [8.373, 0.914, 22.492], [1.824, 9.659, 22.117], [3.181, 2.31, 14.368], [1.281, 9.596, 16.823], [4.175, 2.705, 16.886], [9.738, 0.911, 21.016], [5.93, 0.91, 22.545], [7.074, 6.161, 22.119], [5.606, 4.124, 17.163], [3.123, 7.911, 22.49], [2.812, 6.173, 18.451], [3.122, 0.912, 22.485], [2.242, 6.586, 16.479], [8.37, 4.412, 22.488], [4.488, 4.412, 21.017], [7.263, 4.669, 18.108], [8.373, 7.911, 22.492], [8.322, 9.662, 20.535], [0.912, 3.869, 15.918], [5.602, 2.661, 20.732], [3.073, 6.161, 20.533], [5.931, 7.913, 22.543], [6.845, 8.27, 15.601], [0.349, 9.66, 20.73], [4.132, 0.922, 18.779], [4.49, 0.911, 21.014], [7.076, 9.661, 22.121], [5.602, 6.163, 20.729], [4.966, 0.342, 13.202], [8.173, 5.274, 15.281], [3.299, 5.984, 9.355], [10.22, 6.633, 11.977], [10.134, 4.989, 14.895], [1.106, 7.952, 15.981], [3.713, 6.684, 14.18], [10.036, 6.459, 13.786], [9.911, 2.352, 13.918], [6.431, 4.352, 15.369], [3.018, 0.732, 12.796], [4.004, 4.898, 12.076], [6.077, 4.102, 13.607], [4.667, 6.092, 16.632]]}, "run_times": ["melt and quench of 2 cells with the learned potential PET-MAD, 64 runs (158 atoms): 2,067 to 6,569 s each on 4 vCPUs (AMD EPYC, Intel Xeon).", "r²SCAN relaxation, 126 runs (158 atoms): 96 to 869 s each on 16 vCPUs (AMD EPYC, Intel Xeon).", "HSE06 single point, 4 runs (158 atoms): 362 to 880 s each on 16 vCPUs (AMD EPYC, Intel Xeon)."]}